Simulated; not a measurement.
{"formula": "Hf3Ni2Rh", "space_group": "Cmmm", "property": "optical response and colour of a metal", "method": {"name": "r²SCAN", "program": "dft", "known_error": "In our tests on 21 metals, its reflectance near 633 nm missed the measured one by 4 percentage points in the median, but by 19 to 28 in copper, TiN and AuAl₂, and in an earlier test by 38 in VN."}, "notes": ["The spectrum is that of independent particles, without local fields or spin–orbit coupling. The free electrons' damping isn't calculated, but taken as 0.1 eV. The transitions between bands are smeared by 0.1 eV, and their lifetimes, which would smooth peaks and dips, are left out.", "A reflectance is a flat surface's at normal incidence, and the colour is that of its mirror reflection in daylight. They and ε are means over polarisations. The film is free-standing and has that mean ε, and the sunlight is AM1.5G. The sphere is far smaller than the wavelength, and a value for a range is a mean over photon energy. The dip is the lowest clear local minimum from 390 to 750 nm, and its place is only rough.", "The lowest plasmon is taken as the first energy at which ε₁ rises through zero with an ε₂ under 2, or under 5 if that zero is sharp. The strongest peak of energy loss can lie far higher. Over 8 eV ε₁ often grazes zero, so the plasmon can be many eV wide, and another zero could have counted. Its energy hasn't been tested against measurement."], "values": {"unscreened_plasma_energy_of_free_electrons_eV": 4.38, "least_unscreened_plasma_energy_over_polarisations_eV": 3.22, "polarisation_of_plasmon_and_onset": "along c", "lowest_plasmon_eV": 14.62, "interband_onset_eV": null, "reflectance_percent": {"450 nm": 39, "550 nm": 44, "633 nm": 46, "650 nm": 49}, "permittivity_at_633_nm": {"ε1": -0.82, "ε2": 12}, "dip_in_reflectance": {"wavelength_nm": 430, "reflectance_percent": 39}, "interband_ε2": {"0.5 eV": 80, "0.75 eV": 51, "1 eV": 41, "1.25 eV": 25, "1.5 eV": 17, "2 eV": 12, "3 eV": 12, "5 eV": 12}, "plasmonic_quality_−ε1/ε2_at_633_nm": 0.07, "colour_CIELAB": {"L*": 72, "a*": 1, "b*": 5, "C*": 5}, "sunlight_absorbed_by_an_opaque_piece_percent": 42, "daylight_through_a_10_nm_film_percent": 35, "width_of_hyperbolic_range_eV": 0.0, "absorption_of_a_small_sphere_in_water_um2_per_um3": {"400 to 700 nm": 17, "700 to 1350 nm": 6.2}, "mean_interband_ε2_from_800_to_2500_nm": 40}, "structure": {"cell": {"a": 4.444, "b": 13.844, "c": 3.18}, "sites": [["Hf", "2a", 0, 0, 0], ["Hf", "4i", 0, 0.3275, 0], ["Ni", "4j", 0, 0.1518, 0.5], ["Rh", "2c", 0.5, 0, 0.5]], "relaxed_in": "r²SCAN", "starting_structure": "a calculated one from the Alexandria database"}, "ground_state": {"method": "r²SCAN", "program": "dft", "energy_above_hull_meV_per_atom": 92, "magnetic_order": "none"}, "notes_on_the_results": {"notes": ["The free electrons' plasma energy is 4.38 eV (3.9 along a, 3.2 along b and 5.6 along c). The plasmon is given for light polarised along c, where the crystal conducts best. That polarisation's ε₁ first rises through zero at 1.98 eV, but with an ε₂ of 9.4 that is too damped to count as a plasmon. The lowest zero that is sharp, or has little loss, is the plasmon at 14.62 eV.", "Up to 8 eV, the mean ε₂ of the transitions between bands has a local peak of 14 at 3.5 eV. For light polarised along c, the ε₂ of the transitions between bands is already over 1 at 0.3 eV, the lowest energy that is looked at, so no onset is given. A clear window, in which it stays under 1 just above the plasmon, is looked for only where the plasmon lies under 5 eV.", "At 633 nm, depending on the polarisation, it reflects 49% along a, 48% along b and 42% along c, a contrast of 8 points by the unrounded values.", "The absorption of a small sphere of it in water has no strong, clear peak between 0.5 and 5 eV, but rises to 41 μm² per μm³ by 5 eV. The sphere's plasmon needs ε₁ near −3.5 and a small ε₂.", "From 4.72 eV to 5.04 eV, ε₁ is negative for one polarisation and positive for another, and that is the widest of several such stretches. But to count as hyperbolic it has to be larger in size than ε₂ in both, and no such range is 0.05 eV wide. Within that stretch it comes nearest at 4.92 eV, where ε is 0.22 + 12i along a, 1.3 + 12i along b and −0.43 + 11i along c."]}, "run_times": {"this_property": ["r²SCAN single point with independent-particle optics (6 atoms, 640 k-points, 320-point k-mesh for the optics, 129 bands, k·p interpolation between the k-points): 1.9 min on 4 vCPUs (Intel Xeon)."]}}